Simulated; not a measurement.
{"material": "amorphous Al₆₀Hf₂₈Si₁₂ oxynitride with 30% N", "nominal_atomic_percent": {"Al": 24.21, "Hf": 11.3, "N": 17.89, "O": 41.75, "Si": 4.84}, "how_its_cells_were_made": "The learned potential PET-MAD-S 1.6 cooled 6 melts of about 100 atoms (starting temperature 3800 to 4500 K) at 84 to 99 K/ps, with its pressure corrected to DFT's, to 45% of their starting temperature, and then to 300 K in a few ps. VASP, in r²SCAN+rVV10 without spin, then relaxed each glass's atoms and volume at 0 K. Springs kept the hot anions from pairing. So fast a quench leaves more disorder than a real glass has, and the composition may really crystallise or unmix.", "cell": "Number 1 of 6. One cell's values scatter about the glass's.", "atoms_in_the_cell": {"Al": 24, "Hf": 11, "N": 18, "O": 41, "Si": 5}, "structure": {"method": "A learned potential's quench, last relaxed in r²SCAN+rVV10 by our DFT code.", "cubic_cell_side_angstrom": 10.544, "positions_angstrom": {"Al": [[8.74, 7.66, 6.43], [0.89, 6.32, 5.7], [8.43, 5.33, 3.78], [3.16, 2.03, 4.67], [2.96, 5.45, 8.98], [0.89, 0.85, 8.38], [0.16, 6.54, 8.67], [3.54, 7.52, 6.92], [6.12, 5.21, 1.87], [7.89, 4.37, 9.04], [6.43, 7.15, 7.81], [8.34, 2.41, 6.54], [3.81, 0.07, 7.33], [8.65, 9.79, 0.82], [0.98, 8.95, 0.12], [6.07, 1.55, 5.48], [0.3, 5.22, 2.52], [0.92, 3.7, 10.27], [5.61, 3.72, 3.9], [6.46, 7.53, 0.68], [10.38, 4.11, 8.03], [9.44, 0.19, 5.69], [5.6, 5.48, 9.58], [4.11, 8.33, 9.79]], "Hf": [[3.45, 1.52, 10.3], [3.79, 9.22, 2.19], [8.67, 3.08, 1.84], [0.99, 0.63, 2.35], [9.08, 6.38, 0.39], [3.14, 5.81, 3.73], [9.81, 8.53, 3.36], [6.87, 10.15, 8.19], [0.48, 3.36, 4.8], [1.63, 9.76, 5.32], [5.81, 7.24, 4.45]], "N": [[6.55, 5.23, 7.93], [10.47, 9.45, 1.59], [2.72, 6.19, 5.98], [5.06, 5.03, 5.24], [7.0, 5.58, 0.28], [7.65, 0.18, 10.04], [9.72, 3.97, 3.45], [7.14, 4.23, 3.0], [3.96, 7.58, 3.53], [6.86, 3.19, 5.83], [9.26, 5.52, 9.07], [1.24, 5.05, 8.97], [9.48, 6.57, 2.63], [4.43, 4.49, 2.51], [2.49, 3.14, 0.5], [7.69, 6.1, 5.43], [7.69, 8.4, 7.71], [4.06, 5.3, 10.45]], "O": [[5.34, 10.36, 2.73], [7.29, 0.84, 4.41], [7.28, 1.63, 1.73], [3.19, 7.2, 8.62], [2.77, 3.61, 5.42], [5.39, 1.82, 10.3], [4.7, 9.71, 8.73], [2.41, 10.01, 3.5], [8.13, 0.68, 6.94], [1.73, 2.17, 3.64], [7.75, 3.04, 10.3], [0.66, 10.27, 9.62], [2.07, 5.41, 1.9], [9.03, 8.97, 5.28], [6.39, 6.9, 2.45], [2.94, 0.81, 5.83], [3.86, 4.47, 7.8], [6.48, 9.0, 4.54], [5.65, 7.29, 9.4], [10.14, 1.8, 1.6], [10.23, 4.47, 0.89], [2.74, 1.04, 8.47], [0.44, 2.55, 8.9], [2.77, 0.43, 1.23], [0.13, 7.49, 10.13], [4.85, 2.16, 4.31], [0.39, 0.08, 6.8], [2.94, 9.11, 6.72], [5.24, 7.45, 6.54], [0.84, 7.92, 4.66], [8.08, 8.14, 0.39], [5.12, 8.63, 0.75], [8.76, 3.37, 7.85], [5.45, 0.63, 6.84], [1.12, 5.41, 4.13], [2.69, 8.54, 0.4], [9.74, 2.05, 5.57], [8.04, 9.62, 2.55], [0.22, 4.63, 6.37], [10.53, 10.53, 4.14], [10.42, 7.15, 7.0]], "Si": [[6.77, 10.19, 3.45], [3.31, 4.49, 1.17], [3.61, 4.75, 6.25], [6.97, 1.6, 0.14], [6.62, 4.83, 6.22]]}}, "density": {"method": "The volume that VASP's r²SCAN+rVV10 gave after the learned potential's quench.", "known_error": "It was 4% from the measured density (root mean square) in 45 oxide glasses and dense films.", "g_per_cm3": 5.18}, "thermal_conductivity": {"method": "Calculated by the harmonic theory of Allen and Feldman, in r²SCAN+rVV10 without spin, by our plane-wave PAW DFT code. That relaxed the cell's atoms again at its volume, to 0.003 eV/Å, and found its force constants by perturbation theory, at 500 eV and Γ. They were interpolated to 4×4×4 wavevectors, with the long-ranged forces of the Born charges. A mode's diffusivity sums its couplings to the others by the heat flux, and we gave that sum's delta function a Gaussian's standard deviation of 1.5 meV, which is four spacings of the lower half of the modes. The modes have Bose–Einstein statistics, and the structure is frozen at every temperature. Anharmonicity, the long free paths of sound waves, any electrons' heat and a film's interfaces are left out.", "known_error": "It usually reads low, and it failed its check on films. For about 55 bulk oxide glasses at room temperature, it gave a median 0.8 of the measured value, and 0.65 to 1.1 for eight in ten. About a quarter of those were measured as diffusivities, which we multiplied by our own heat capacities. For 19 oxide and nitride films the median was 0.8 too, but that range was 0.5 to 1.6, and it predicted the changes between one laboratory's films no better than assuming none. In–Zn and In–Ga–Zn oxides read 0.45 to 0.75, and no oxide of Hf or Zr could be checked. Other temperatures are nearly unchecked, and the cold values can be much lower still, as Si₃N₄'s was at 100 K.", "at_300_k_w_per_m_k": 0.951, "along_x_y_and_z_at_300_k_w_per_m_k": [0.977, 0.934, 0.942], "by_temperature_w_per_m_k": {"100 K": 0.376, "150 K": 0.576, "200 K": 0.737, "250 K": 0.859, "300 K": 0.951, "400 K": 1.07, "500 K": 1.14, "600 K": 1.19}}, "dielectric_response": {"method": "Perturbation theory in r²SCAN+rVV10 by our DFT code, on a shifted 2×2×2 mesh, with the ions' part from the harmonic modes at Γ. One soft mode can dominate that part in a cell.", "known_error": "These weren't themselves checked against measurements. In 356 oxide cells both constants were a median 2% above those of a method in VASP, whose static constant erred by about 25% against measured oxides. That one was 1.6 to 1.8 times too high for five of nine films with much La or Zr, and only 0.4 to 0.6 of the four highest measured constants, those of Nb₂O₅, SrTa₂O₆, LaLuO₃ and a bismuth borate.", "electronic_dielectric_constant": 3.73, "static_dielectric_constant": 10.8, "mean_born_charges_e": {"Al": 2.8, "Hf": 4.5, "N": -2.52, "O": -2.14, "Si": 3.31}}, "run_times": ["r²SCAN+rVV10 relaxation, perturbation theory with a field and Allen–Feldman sums in our DFT code (99 atoms): 468 s on 16 vCPUs (AMD EPYC)."]}